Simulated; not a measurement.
{"formula": "LaNiPdSbAs", "space_group": "P4/nmm", "property": "electric field gradients and quadrupole couplings", "method": {"name": "r²SCAN", "program": "dft", "known_error": "In our tests on 74 crystals, 83 quadrupole couplings of various elements lay typically 10% from the measured ones, and within 25% four times in five, though small ones can be far off."}, "notes": ["Spin–orbit coupling is left out, which can move the gradients at and beside Sb. In our tests it moved some heavy elements' by next to nothing, and Bi's in Bi₂Se₃ by over half."], "caution": "Some of these results are doubtful; see the notes after them.", "values": {"sites": null}, "structure": {"origin_choice": 2, "cell": {"a": 4.471, "c": 9.908}, "sites": [["La", "2c", 0.25, 0.25, 0.2345], ["Ni", "2c", 0.25, 0.25, 0.6264], ["Pd", "2a", 0.75, 0.25, 0], ["Sb", "2b", 0.75, 0.25, 0.5], ["As", "2c", 0.25, 0.25, 0.8618]], "relaxed_in": "r²SCAN", "starting_structure": "a calculated one from the Open Quantum Materials Database"}, "ground_state": {"method": "r²SCAN", "program": "dft", "energy_above_hull_meV_per_atom": 50, "magnetic_order": "none"}, "notes_on_the_results": {"notes": ["The gradients are for atoms at rest. Vzz is the tensor's principal value of largest size, in 10²¹ V/m², and η its asymmetry. C_Q is the size of eQVzz/h, for ⁷⁵As, which has spin 3/2 and Q = +311 mb (Stone, IAEA, INDC(NDS)-0833, 2021). None is given as a value, since a gradient at As didn't settle.", "The gradient at As didn't settle, since its Vzz of about +0.18 changes by 0.11 on a coarser mesh of k-points.", "Vzz at other sites: La +1.61, Ni −0.62, Pd +1.77, Sb −20.5. Vzz at Pd is unsure, since it's what is left of large parts that cancel, on which our codes have disagreed.", "At another element's site that isn't called unsure, a coarser mesh of k-points may change the gradient by up to a quarter, or by 0.04 × 10²¹ V/m² where it is small."]}, "run_times": {"this_property": ["r²SCAN single point with electric field gradients, 2 runs (10 atoms): 19 s (968 k-points) and 26 s (1,944 k-points) on 16 vCPUs (Intel Xeon)."]}}